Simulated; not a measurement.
{"formula": "Cu2Au6In", "space_group": "C2/m", "property": "Mössbauer parameters", "of": {"nucleus": "197Au"}, "method": {"name": "r²SCAN", "program": "dft", "known_error": "Those of linear gold(I) were 11 to 38% too small, and those of square-planar gold(III) up to 1.9 mm/s off, most of all where the measured one is near zero."}, "notes": ["Spin–orbit coupling is left out, which can move the gradients at and beside Au and In. In our tests it moved some heavy elements' by next to nothing, and Bi's in Bi₂Se₃ by over half.", "Where the asymmetry is near 1, the signs and Vzz's axis say little."], "caution": "Some of these results are doubtful; see the notes after them.", "structure": {"cell": {"a": 9.077, "b": 3.953, "c": 8.728, "beta": 106.28}, "sites": [["Cu", "4i", 0.3199, 0, 0.7593], ["Au", "4i", 0.0056, 0, 0.3227], ["Au", "4i", 0.3275, 0, 0.1128], ["Au", "4i", 0.3354, 0, 0.4457], ["In", "2a", 0, 0, 0]], "relaxed_in": "r²SCAN", "starting_structure": "a calculated one from the Alexandria database"}, "values": {"sites": {"Au1": {"isomer_shift_mm_per_s": null, "quadrupole_splitting_mm_per_s": 0.75, "Vzz_1e21_V_per_m2": 7.04, "asymmetry": 0.1, "Vzz_axis": "at 58° to its shortest bond (to Cu)"}, "Au2": {"isomer_shift_mm_per_s": null, "quadrupole_splitting_mm_per_s": 1.09, "Vzz_1e21_V_per_m2": 9.63, "asymmetry": 0.63, "Vzz_axis": "at 48° to its shortest bond (to Cu)"}, "Au3": {"isomer_shift_mm_per_s": null, "quadrupole_splitting_mm_per_s": -0.24, "Vzz_1e21_V_per_m2": -2.02, "asymmetry": 0.85, "Vzz_axis": "at 76° to its shortest bond (to Cu)"}}}, "ground_state": {"method": "r²SCAN", "program": "dft", "energy_above_hull_meV_per_atom": 33, "magnetic_order": "none"}, "notes_on_the_results": {"notes": ["The parameters are for atoms at rest. Velocities are for the γ ray of 77.3 keV. The splitting has the sign of eQVzz, for the ground level's tabulated quadrupole moment Q of +547 mb (Stone, IAEA, INDC(NDS)-0833, 2021). A site's number counts its element's sites in the structure's order.", "At Au1 the isomer shift comes out as +0.34 mm/s.", "At Au2 the isomer shift comes out as +0.99 mm/s.", "At Au3 the isomer shift comes out as −0.03 mm/s.", "At Au3, a coarser mesh of k-points changes the quadrupole splitting by 0.02 mm/s.", "By Löwdin's projections in the DFT code, Au1's d orbitals hold 9.75 electrons, and dxy + dx²−y² − (dxz + dyz)/2 − dz² is +0.02, with z along the axis of Vzz; Au2's d orbitals hold 9.72 electrons, and dxy + dx²−y² − (dxz + dyz)/2 − dz² is +0.02, with z along the axis of Vzz; Au3's d orbitals hold 9.77 electrons, and dxy + dx²−y² − (dxz + dyz)/2 − dz² is 0.00, with z along the axis of Vzz. These counts move charge from anions to cations, so they compare only between sites with like neighbours, and to about 0.03 electron. A positive imbalance makes Vzz more positive, but uneven p orbitals, which aren't counted, often outweigh it.", "The isomer shift is against a source in Pt, from the density at the nucleus by a straight line that is fitted to the measured shifts of 12 sites. It misses those by nearly a fifth of their range, so the shift isn't given as a value."]}, "run_times": {"this_property": ["r²SCAN single point with electric field gradients (9 atoms, 2,880 k-points): 35 s on 16 vCPUs (Intel Xeon).", "r²SCAN single point with electric field gradients on a coarser k-mesh as a check (9 atoms, 1,296 k-points): 77 s on 4 vCPUs (Intel Xeon).", "r²SCAN single point (9 atoms, 640 k-points): 23 s on 16 vCPUs (Intel Xeon).", "Together these used 21 vCPU-minutes."]}}